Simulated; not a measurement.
{"formula": "SrGeRuO6", "space_group": "P-31c", "property": "a calculation that gave no result", "of": {"calculation": "magnetocrystalline anisotropy", "settings": {"functional": "r2SCAN", "self-consistent": false}}, "method": {"name": "magnetocrystalline anisotropy, for the crystal as relaxed in r²SCAN", "program": "dft"}, "notes": ["The remaining notes are on the crystal's structure and ground state.", "r²SCAN can choose the wrong magnetic order, or give one to a crystal that really has none."], "caution": "The crystal's structure or ground state is in some doubt; see the notes after the results.", "structure": {"cell": {"a": 5.073, "c": 10.736}, "sites": [["Sr", "2b", 0, 0, 0], ["Ge", "2c", "1/3", "2/3", 0.25], ["Ru", "2d", "2/3", "1/3", 0.25], ["O", "12i", 0.0026, 0.3878, 0.1505]], "relaxed_in": "r²SCAN", "starting_structure": "a calculated one from the Alexandria database"}, "ground_state": {"method": "r²SCAN", "program": "dft", "energy_above_hull_meV_per_atom": 52, "magnetic_order": "antiferromagnetic"}, "notes_on_the_results": {"notes": ["The anisotropy is not settled, since second variation couldn't be solved, and self-consistent runs alone aren't made for an order of so low a symmetry. The finest k-mesh has 36 points, with a smearing of 0.05 eV.", "The remaining notes are on the crystal's structure and ground state.", "A distortion to a lower symmetry strains the crystal by up to 2.6% and shifts atoms by up to 0.09 Å, which is averaged out in the structure that is given.", "Without a U, the gap in r²SCAN of a compound with moments on an open d shell can be several times too narrow.", "The ground state leaves out spin–orbit coupling, which is strong on Ru, and can change or remove the moments, and with them the order and any gap."]}, "run_times": {"this_calculation": ["r²SCAN single point with force-theorem magnetic anisotropy, stopped by an error (36 atoms, 36 k-points, spin-polarised): 1.8 min on 16 vCPUs (AMD EPYC).", "r²SCAN single point (36 atoms, 36 k-points, spin-polarised): 39 s on 16 vCPUs (AMD EPYC).", "pymatgen, Ewald sums of magnetic dipoles: 2 s on 4 vCPUs (AMD EPYC).", "Together these used 39 vCPU-minutes."]}}